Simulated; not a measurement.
{"formula": "RbNa2AgBr4", "space_group": "Cmcm", "property": "orbital make-up of the electronic states", "method": {"name": "r²SCAN+rVV10, with Löwdin's projections of the states", "program": "our DFT code", "known_error": "In our tests on 61 crystals, our DFT code and VASP agreed within 0.05 eV on a centre and 1 point on a share nine times in ten, but another choice of orbitals often changes a share by 10 to 60% of itself, and typically moves a centre by 0.1 eV, or by 0.3 for an early metal's d and 0.7 for a metal's p."}, "notes": ["Our DFT code projects the states on free atoms' orbitals, made orthogonal by Löwdin's method, and our own script averages over energy, so counts and shares are approximate.", "A shell's centre is the mean energy of the middle 80% of its filled states, over all its element's atoms, and its marks are the means around their 10% and 90% points. Its count includes its share of the bonds, so a formally empty shell has one too.", "Energies are from the valence-band top, and states are counted down to −12 eV, or −17 for Rb 4p and Br 4p. A shell may have gaps between its marks, so its centre is a mean and needn't be a level. Weight in a distant band can pull a mark far out, and the centre too.", "The shares of the highest filled and the lowest empty state are means over any states that are degenerate with them. Those within 0.3 eV can differ, since a flatter band nearby can outweigh that state.", "These states are calculated without spin–orbit coupling, which would split Br 4p and Rb 4p.", "The remaining notes are on the crystal's structure and ground state.", "r²SCAN+rVV10 puts Cu's and Ag's filled d levels too high, so such a compound's gap is typically 1 to 2 eV too narrow, and can close."], "caution": "Some of these results are doubtful; see the notes after them.", "structure": {"cell": {"a": 4.37, "b": 14.642, "c": 14.771}, "sites": [["Rb", "4c", 0, 0.1282, 0.25], ["Na", "8f", 0, 0.3759, 0.0528], ["Ag", "4c", 0, 0.8512, 0.25], ["Br", "4a", 0, 0, 0], ["Br", "4c", 0, 0.4544, 0.25], ["Br", "8f", 0, 0.2599, 0.6083]], "relaxed_in": "r²SCAN+rVV10", "starting_structure": "a calculated one from the Alexandria database"}, "values": {"filled_shells": {"Rb 4p": {"electrons_per_atom": 6.0, "centre_eV": -9.63, "lower_mark_eV": -9.7, "upper_mark_eV": -9.6}, "Ag 4d": {"electrons_per_atom": 9.9, "centre_eV": -2.1, "lower_mark_eV": -3.3, "upper_mark_eV": -0.4}, "Br 4p": {"electrons_per_atom": 5.7, "centre_eV": -1.57, "lower_mark_eV": -3.2, "upper_mark_eV": -0.5}}, "shares_within_0.3_eV_of_the_valence_band_top_percent": {"Br 4p": 65, "Ag 4d": 34, "the rest": 1}, "shares_within_0.3_eV_of_the_conduction_band_bottom_percent": {"Br 4p": 10, "the rest": 90}, "shares_of_the_highest_filled_state_percent": {"Br 4p": 70, "Ag 4d": 29, "the rest": 1}, "shares_of_the_lowest_empty_state_percent": {"Br 4p": 6, "the rest": 94}}, "ground_state": {"method": "r²SCAN+rVV10", "program": "our DFT code", "energy_above_hull_meV_per_atom": 35, "magnetic_order": "none"}, "notes_on_the_results": {"notes": ["The highest energy at which Rb 4p holds most of the states is −9.53 eV, and the next band begins 5.90 eV above that.", "The rest of the states lies in shells that aren't named, such as most elements' outer s, or in no orbital, as between the atoms. At the conduction-band bottom it is so large that the named shells are a poor description. Most metals' empty p shells aren't projected on, so their neighbours' counts and shares take in part of that weight."]}, "run_times": {"this_property": ["Our DFT code, r²SCAN+rVV10 single point with density of states (16 atoms, 108 k-points, 676-point k-mesh for the density of states): 56 s on 16 vCPUs (Intel Xeon)."]}}